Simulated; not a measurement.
{"formula": "BiRhGeO6", "space_group": "P-31c", "property": "surface energy and work function", "of": {"face": "(1 0 -1 2)", "termination": "2 O, with 2 O at 0.20 Å and RhGe at 0.58 Å beneath it as cut"}, "method": {"name": "r²SCAN on a slab", "program": "dft", "known_error": "In our r²SCAN tests on four faces of Fe and Ni, work functions were 0.25 to 1.0 eV too low, and Fe's mean surface energy matched measurement; other magnets' are untested."}, "notes": ["The slab was started in the crystal's magnetic order, and no other was tried at the face.", "The surface stress is rough: in our test on one face of a metal, it went from 0.8 to 1.9 N/m with the mesh and the thickness.", "The moments are sizes, for each element's outermost atoms, however deep those lie. Each is within a sphere whose radius is about 0.4 of its atom's shortest bond, so a change in that bond at the face changes the value by that alone.", "The cut breaks 6.0 Bi–O (2.34 Å), 3.0 Ge–O (1.89 Å) and 3.0 Rh–O (1.95 Å) bonds per nm², for the two new faces together.", "The slab is bare and stoichiometric. A learned potential (PET-OMat) chose its cut and starting positions, from which r²SCAN relaxed it. A reconstruction may have been missed, and no other thickness was tried.", "The values leave out spin–orbit coupling.", "The remaining notes are on the crystal's structure and ground state.", "Without a U, r²SCAN can turn an insulating oxide or halide with moments into a metal.", "The magnetic orders were compared without spin–orbit coupling, which is strong on Rh, and can change which is lowest.", "r²SCAN can give a metal moments that are too large, or that the real one lacks, and can choose the wrong order."], "caution": "The crystal's structure or ground state is in some doubt; see the notes after the results.", "values": {"surface_energy_J_per_m2": 0.69, "work_function_eV": 6.15, "tensile_surface_stress_averaged_over_directions_N_per_m": -0.3, "outer_atoms_move_out_from_slab_middle_A": {"O": -0.1}, "moment_within_spheres_of_topmost_atoms_μB": {"Rh": 0.29}, "their_moment_within_spheres_in_the_crystal_μB": {"Rh": 0.74}}, "structure": {"cell": {"a": 5.073, "c": 9.789}, "sites": [["Bi", "2b", 0, 0, 0], ["Rh", "2c", "1/3", "2/3", 0.25], ["Ge", "2d", "2/3", "1/3", 0.25], ["O", "12i", 0.0088, 0.3766, 0.6415]], "relaxed_in": "r²SCAN", "starting_structure": "a calculated one from the Alexandria database", "slab": {"atoms": 72, "thickness_A": 13.1, "surface_cell": {"a": 5.07, "b": 13.15, "gamma": 90.0}}}, "ground_state": {"method": "r²SCAN", "program": "dft", "energy_above_hull_meV_per_atom": 73, "magnetic_order": "antiferromagnetic"}, "notes_on_the_results": {"notes": ["The remaining notes are on the crystal's structure and ground state.", "The Rh ions lie on a symmetry axis and, by a rough count from the net moment, may have their d level partly filled. Uniform strains that split it led to no clearly lower state, but no run started from a Jahn–Teller distortion that alternates from ion to ion. So r²SCAN could have missed a gap that needs such a distortion, or an order of the orbitals or charges."]}, "run_times": {"this_property": ["The learned potential PET-OMat, first guess at the structure, which DFT may not use (18 atoms): 11 s on 4 vCPUs (Intel Xeon).", "The learned potential PET-OMat, screening and relaxations of candidate slabs, 4 runs: from 63 s (at most 96 atoms, 1 face) to 7.5 min (at most 96 atoms, 11 faces) on 16 vCPUs (AMD EPYC), summing to 12 min.", "r²SCAN relaxation in a fixed cell, 5 runs (spin-polarised, cell with vacuum): from 3.9 min (54 atoms, 32 k-points, 7 steps) to 12 min (72 atoms, 40 k-points, 7 steps) on 16 vCPUs (Intel Xeon), summing to 41 min.", "r²SCAN single point, 7 runs (spin-polarised): from 2.7 min (18 atoms, 1,100 k-points) to 14 min (72 atoms, 77 k-points, cell with vacuum) on 16 vCPUs (Intel Xeon), summing to 53 min.", "Together these used 28 vCPU-hours.", "These runs were for 4 cuts of its faces together."]}}